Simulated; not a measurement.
{"formula": "Rb2SnBr6", "space_group": "Fm-3m", "property": "relaxed structure and ground state", "method": {"name": "optB88-vdW", "program": "VASP 6.6.1", "in_general": "The crystal is relaxed with density functional theory in VASP, a plane-wave PAW code, using optB88-vdW, a nonlocal van der Waals functional, with spin. DFT starts from a learned potential's guess (PET-MAD or PET-OMat) where that lies near the starting structure, and from the starting structure too where the guess goes far. A few collinear magnetic orders are tried wherever a moment survives, and the relaxation keeps the starting symmetry unless such an order lowers it. All this is at 0 K, for perfectly ordered crystals, without zero-point energy, spin–orbit coupling or a Hubbard U. VASP gives the energies, forces and stresses, and our own optimiser moves the atoms and the cell, with the stress corrected for the finite cutoff."}, "values": {"volume_Å3_per_atom": 33.64, "density_g_per_cm3": 4.22, "formation_energy_eV_per_atom": -1.268, "band_gap_eV": 0.89, "least_direct_gap_eV": 0.89, "magnetic_order": "none"}, "structure": {"cell": {"a": 10.659}, "sites": [["Rb", "8c", 0.25, 0.25, 0.25], ["Sn", "4a", 0, 0, 0], ["Br", "24e", 0.2485, 0, 0]], "relaxed_in": "optB88-vdW", "starting_structure": "a calculated one from the Materials Project", "before_relaxation": {"space_group": "Fm-3m", "cell": {"a": 10.782}, "sites": [["Rb", "8c", 0.25, 0.25, 0.25], ["Sn", "4a", 0, 0, 0], ["Br", "24e", 0.2432, 0, 0]]}}, "notes_on_the_results": {"notes": ["Relaxed Rb₂SnBr₆: space group Fm-3m, 9 atoms in the primitive cell, 33.64 Å³ per atom, 4.22 g/cm³", "Neighbours: Rb has 12 Br at 3.77 Å [RbBr₁₂ cuboctahedron]. Sn has 6 Br at 2.65 Å [SnBr₆ octahedron]. Br has 1 Sn at 2.65 Å and 4 Rb at 3.77 Å.", "Formation energy: −1.268 eV per atom, from bcc Rb (space group Im-3m), grey Sn (space group Fd-3m) and solid Br₂ (space group Cmce).", "Magnetism: no moments survive from a start with parallel spins.", "Band gap (optB88-vdW): 0.89 eV, direct, at Γ."]}, "run_times": {"this_calculation": ["VASP, optB88-vdW single point, 2 runs (9 atoms): 34 s (16 k-points, spin-polarised, light settings) and 49 s (4×4×4 k-mesh) on 16 vCPUs.", "The learned potential PET-OMat, finite-difference Hessian to precondition DFT's relaxation, 2 runs (9 atoms): 8 s each on 4 vCPUs (AMD EPYC).", "VASP, optB88-vdW relaxation, 2 runs (9 atoms): 1.8 min (3×3×3 k-mesh, 3 steps) and 2.8 min (16 k-points, 4 steps) on 16 vCPUs.", "VASP, optB88-vdW single point with band energies (9 atoms, 4×4×4 k-mesh, bands at 34 k-points): 89 s on 16 vCPUs (AMD EPYC).", "Together these used 2.0 vCPU-hours."]}}